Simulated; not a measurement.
{"formula": "KNd(SO4)2", "space_group": "P2_1/c", "property": "band gap under pressure", "method": {"name": "r²SCAN, from cells of slightly less and more volume with the shape and atoms relaxed, at 0 K", "program": "our DFT code", "known_error": "In our tests of r²SCAN on nine mostly stiff crystals without moments, the gap's dE/d ln V was on average 1.0 eV from the measured one and its dE/dP 7 meV per GPa, though a soft crystal's error per GPa can be many times that; none of those tests used our PAW files with 4f in the core."}, "notes": ["With 4f held in the core, the band edges are those of the other electrons, and the real crystal may have a 4f level between them.", "The remaining notes are on the crystal's structure and ground state.", "Nd is calculated as trivalent, with its 4f electrons held in the core, so their moment and levels are left out. Its PAW file is pslibrary's, regenerated with an added f projector that was set by agreement with VASP.", "The gap in r²SCAN is usually too narrow, but the 4f levels that are left out, above all Pr's and Tb's, can really lie inside a wide gap, and make the real one narrower still."], "structure": {"cell": {"a": 8.568, "b": 7.186, "c": 10.7, "beta": 92.56}, "sites": [["K", "4e", 0.0638, 0.1469, 0.3437], ["Nd", "4e", 0.442, 0.6695, 0.6507], ["S", "4e", 0.2223, 0.6572, 0.4089], ["S", "4e", 0.3135, 0.1661, 0.6092], ["O", "4e", 0.1017, 0.5276, 0.3686], ["O", "4e", 0.1462, 0.1419, 0.6069], ["O", "4e", 0.1939, 0.7489, 0.5302], ["O", "4e", 0.2476, 0.6988, 0.8119], ["O", "4e", 0.3604, 0.1667, 0.188], ["O", "4e", 0.3709, 0.179, 0.482], ["O", "4e", 0.3756, 0.558, 0.437], ["O", "4e", 0.4004, 0.0107, 0.6767]], "relaxed_in": "r²SCAN", "starting_structure": "a measured one from the Crystallography Open Database"}, "values": {"gap_slope_with_pressure_meV_per_GPa": 33.8, "gap_slope_with_log_volume_eV": -1.42, "least_direct_gap_slope_with_log_volume_eV": -1.52, "hydrostatic_bulk_modulus_GPa": 42.1}, "ground_state": {"method": "r²SCAN", "program": "our DFT code", "energy_above_hull_meV_per_atom": 0, "band_gap_eV": 6.28, "magnetic_order_without_4f_moments": "none"}, "notes_on_the_results": {"notes": ["With 2% less and more volume (steps of 0.02 in ln V), and the shape and atoms relaxed, the pressure changes by +0.91 and −0.77 GPa, which is a bulk modulus of 42.1 GPa. Each 1% of volume changes a by 0.58%, b by 0.23% and c by 0.20%, and the angles too.", "The r²SCAN gap changes by +30 meV when squeezed and by −27 meV when stretched, so dE/d ln V is −1.42 eV and dE/dP is 33.8 meV per GPa.", "The least direct gap changes by +32 meV when squeezed and by −28 meV when stretched, so its dE/d ln V is −1.52 eV and its dE/dP is 36.2 meV per GPa."]}, "run_times": {"this_property": ["Our DFT code, r²SCAN relaxation in a fixed cell, 7 runs (48 atoms, 72 k-points): from 66 s (3 steps) to 3.2 min (6 steps) on 16 vCPUs (Intel Xeon), summing to 13 min.", "Our DFT code, r²SCAN single point with band energies, 3 runs (48 atoms, 18 k-points, bands at 41 k-points): 29 to 48 s each on 16 vCPUs (Intel Xeon), summing to 2.0 min.", "Together these used 3.9 vCPU-hours."]}}